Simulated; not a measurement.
{"formula": "Sc5Ni2", "space_group": "Ibam", "property": "plasma frequency and Fermi velocity", "method": {"name": "r²SCAN", "program": "The DFT code and BoltzTraP2 26.3.1", "known_error": "In our tests on 28 metals, its plasma frequencies missed the measured ones by 13% in the median and were mostly too high, most of all in the magnets Fe and FeSn, at 1.7 and 2.6 times the measured."}, "notes": ["BoltzTraP2 interpolated the bands from 968 irreducible k-points. The sums over the Fermi surface are at 300 K, without spin–orbit coupling. The plasma frequency is Drude's, unscreened. All electrons are taken to have one mean free path λ, which isn't calculated. Correlations that make electrons heavier are left out."], "caution": "The crystal's structure or ground state is in some doubt; see the notes after the results.", "values": {"plasma_frequency_eV": 1.85, "rms_fermi_velocity_1e5_m_per_s": 1.66, "resistivity_times_mean_free_path_1e-16_ohm_m2": 26.0, "lowest_plasma_frequency_eV": 1.47, "highest_plasma_frequency_eV": 2.42, "resistivity_times_mean_free_path_along_best_axis_1e-16_ohm_m2": 16.2, "resistivity_times_mean_free_path_along_worst_axis_1e-16_ohm_m2": 38.2}, "structure": {"cell": {"a": 6.284, "b": 13.823, "c": 6.23}, "sites": [["Sc", "4a", 0, 0, 0.25], ["Sc", "8g", 0, 0.2233, 0.25], ["Sc", "8j", 0.131, 0.4094, 0], ["Ni", "8j", 0.2464, 0.1252, 0]], "relaxed_in": "r²SCAN", "starting_structure": "a calculated one from the Alexandria database"}, "ground_state": {"method": "r²SCAN", "program": "dft", "energy_above_hull_meV_per_atom": 36, "magnetic_order": "none"}, "notes_on_the_results": {"notes": ["The plasma frequency is 2.42 eV along a, 1.52 along b and 1.47 along c, with a root mean square of 1.85. On their own k-mesh, these sums have 0.92 states per eV and atom at the Fermi level.", "The resistivity times λ is 16.2 × 10⁻¹⁶ Ω m² along a, 36.3 along b and 38.2 along c, with a harmonic mean of 26.0.", "The remaining notes are on the crystal's structure and ground state.", "Another structure of this formula, one from Alexandria in space group C2/c, lies 26 meV per atom below the crystal."]}, "run_times": {"this_property": ["r²SCAN single point with band energies, 7 runs (14 atoms, 200 k-points): from 23 s (bands at 59 k-points) to 70 s (bands at 320 k-points) on 16 vCPUs, summing to 5.3 min.", "BoltzTraP2, band interpolation and Boltzmann transport, 4 runs (14 atoms, 10 bands): from 3 s (59 irreducible k-points) to 8 s (968 irreducible k-points) on 4 vCPUs (AMD EPYC), summing to 18 s.", "Together these used 87 vCPU-minutes."]}}